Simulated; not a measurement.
{"formula": "Ba8Pd3Pt2", "space_group": "C2/m", "property": "Bader charges", "method": {"name": "r²SCAN, with Bader's analysis of the density", "program": "our DFT code", "known_error": "In our tests on over 100 crystals, our DFT code's and VASP's mean charges of an element differed by 0.01 e in the median, and by about 0.3 e at most, in perchlorates, where our DFT code's match a calculation with all the electrons."}, "notes": ["Sites are numbered by element in the order of the structure's list, and are given only where an element's atoms differ by 0.05 e or more.", "A Bader charge is not an oxidation state: in a salt it's usually smaller, and in an alloy it also counts how the atoms share the space.", "Our own script averages the atoms' charges, and gives any maximum of the density on a bond between two like atoms of a non-metal or metalloid to those atoms.", "Electrons between the atoms, as in an electride, count as an atom's unless the density has a maximum there.", "The values leave out spin–orbit coupling."], "values": {"mean_charges_e": {"Ba": 0.99, "Pd": -1.5, "Pt": -1.69}, "charges_of_unlike_sites_e": {"Ba1": 1.01, "Ba2": 0.83, "Ba3": 1.05, "Pd1": -1.54, "Pd2": -1.48}, "mean_basin_volumes_Å3": {"Ba": 41.0, "Pd": 42.5, "Pt": 44.7}}, "structure": {"cell": {"a": 15.848, "b": 9.188, "c": 7.935, "beta": 109.54}, "sites": [["Ba", "4i", 0.1187, 0, 0.7395], ["Ba", "4i", 0.3751, 0, 0.2808], ["Ba", "8j", 0.128, 0.2375, 0.2679], ["Pd", "2a", 0, 0, 0], ["Pd", "4h", 0, 0.2526, 0.5], ["Pt", "4i", 0.2529, 0, 0.5143]], "relaxed_in": "r²SCAN", "starting_structure": "a calculated one from the Alexandria database"}, "ground_state": {"method": "r²SCAN", "program": "our DFT code", "energy_above_hull_meV_per_atom": 27, "magnetic_order": "none"}, "run_times": {"this_property": ["Our DFT code, r²SCAN single point with Bader charges (13 atoms, 168 k-points): 24 s on 16 vCPUs (AMD EPYC)."]}}